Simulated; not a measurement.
{"formula": "TiVFe4", "space_group": "F-43m", "property": "plasma frequency and Fermi velocity", "method": {"name": "r²SCAN", "program": "The DFT code and BoltzTraP2 26.3.1", "known_error": "In our tests on 28 metals, its plasma frequencies missed the measured ones by 13% in the median and were mostly too high, most of all in the magnets Fe and FeSn, at 1.7 and 2.6 times the measured."}, "notes": ["BoltzTraP2 interpolated the bands from 220 irreducible k-points. The sums over the Fermi surface are at 300 K, without spin–orbit coupling. The plasma frequency is Drude's, unscreened. All electrons are taken to have one mean free path λ, which isn't calculated. Correlations that make electrons heavier are left out.", "These are the figures of the magnetic order that is given, and can change much with that order.", "The remaining notes are on the crystal's structure and ground state.", "r²SCAN puts the magnetic metals Cr, Fe and Co too low in energy beside many of their compounds, so one that has been made can seem unstable, most of all where that element is among its competing phases.", "r²SCAN can give a metal moments that are too large, or that the real one lacks, and can choose the wrong order."], "structure": {"cell": {"a": 6.774}, "sites": [["Ti", "4a", 0, 0, 0], ["V", "4c", 0.25, 0.25, 0.25], ["Fe", "16e", 0.6248, 0.6248, 0.6248]], "relaxed_in": "r²SCAN", "starting_structure": "a calculated one from the Alexandria database"}, "values": {"plasma_frequency_eV": 3.45, "rms_fermi_velocity_1e5_m_per_s": 2.16, "resistivity_times_mean_free_path_1e-16_ohm_m2": 11.6, "spin_polarisation_of_current_percent": 54}, "ground_state": {"method": "r²SCAN", "program": "dft", "energy_above_hull_meV_per_atom": 91, "magnetic_order": "ferrimagnetic"}, "notes_on_the_results": {"notes": ["The mean plasma frequency is 3.03 eV for the majority spin and 1.66 eV for the minority spin, which add in squares. In these sums the two spins have 0.38 and 0.88 states per eV and atom, with root-mean-square velocities of 3.44 and 1.24 × 10⁵ m/s. With one relaxation time, the current's spin polarisation is 54%, in favour of the majority spin."]}, "run_times": {"this_property": ["r²SCAN single point with band energies, 2 runs (6 atoms, 11×11×11 k-mesh, spin-polarised): 21 s (bands at 45 k-points) and 28 s (bands at 104 k-points) on 4 vCPUs (AMD EPYC).", "r²SCAN single point with band energies, 3 runs (6 atoms, 11×11×11 k-mesh, spin-polarised): from 8 s (bands at 220 k-points) to 19 s (bands at 320 k-points) on 16 vCPUs (AMD EPYC), summing to 46 s.", "BoltzTraP2, band interpolation and Boltzmann transport, 3 runs (6 atoms, 13 bands): from 10 s (45 irreducible k-points) to 11 s (104 irreducible k-points) on 4 vCPUs (Intel Xeon), summing to 31 s.", "Together these used 18 vCPU-minutes."]}}